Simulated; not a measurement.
{"formula": "CuVO4", "space_group": "Imma", "property": "relaxed structure and formation energy", "method": {"name": "r²SCAN+rVV10", "program": "dft", "known_error": "On layered crystals in our tests, it missed measured formation enthalpies by 0.08 eV per atom and volumes by 1.9% on average. Its competing phases and elements may have used any of our builds. Put on one zero, their energies agreed within 0.13 meV per atom in nine of ten, but about one magnetic run in fifty ended in another state."}, "notes": ["The hull is built from a list of measured and predicted phases of these elements, in the same method. Most of those were relaxed by a learned potential and then loosely by DFT, which in a few left the potential's cell as it was.", "In our tests the cohesive energies of 22 transition metals missed by 0.4 eV per atom on average, and a compound carries its elements' errors in proportion.", "A label such as O1 counts that element's sites, in the structure's order.", "The formation energy is relative to fcc Cu, bcc V and O₂ molecules."], "caution": "Some of these results are doubtful; see the notes after them.", "values": {"formation_energy_eV_per_atom": -1.679, "energy_above_hull_meV_per_atom": 83, "cohesive_energy_eV_per_atom": 5.09, "band_gap_eV": 0.46, "gap_is_direct": false, "least_direct_gap_eV": 0.88, "density_g_per_cm3": 4.67, "volume_Å3_per_atom": 10.59, "magnetic_order": "none", "dimensions_of_bonding": 3, "is_polar": false, "nearest_neighbours_Å": {"V–O": 1.66, "Cu–O": 1.83}, "neighbours": {"Cu": "6 O (4 at 1.83 and 2 at 2.46 Å) [CuO₄ square, angles 80 to 100°]", "V": "6 O (2 at 1.66, 2 at 1.92 and 2 at 2.13 Å, the nearest two 108° apart) [VO₆ octahedron, uneven bonds, angles 81 to 108°]", "O1": "2 Cu at 1.83 Å and 1 V at 1.92 Å", "O2": "2 V at 1.66 and 2.13 Å (97° apart) and 1 Cu at 2.46 Å"}, "shortest_distances_of_other_pairs_Å": {"Cu–Cu": 2.79, "V–V": 2.85, "Cu–V": 3.37}, "lowest_mixture_of_other_formulas": [{"formula": "CuV2O6", "space_group": "P-1", "share_of_atoms": 0.75, "formation_energy_eV_per_atom": -2.16, "structure_is_from": "the Materials Project"}, {"formula": "Cu3O4", "space_group": "P2_1/c", "share_of_atoms": 0.194, "formation_energy_eV_per_atom": -0.712, "structure_is_by_analogy": true}, {"formula": "O2", "space_group": "C2/m", "share_of_atoms": 0.056, "formation_energy_eV_per_atom": -0.068, "structure_is_from": "the Materials Project"}], "energy_above_that_mixture_meV_per_atom": 83}, "structure": {"cell": {"a": 5.588, "b": 6.104, "c": 7.448}, "sites": [["Cu", "4c", 0.25, 0.25, 0.25], ["V", "4e", 0, 0.25, 0.711], ["O", "8h", 0, 0.057, 0.2327], ["O", "8i", 0.2406, 0.25, 0.5796]], "relaxed_in": "r²SCAN+rVV10", "before_relaxation": {"source": "a calculated one from the Alexandria database", "space_group": "Imma", "cell": {"a": 5.671, "b": 6.22, "c": 7.954}, "sites": [["Cu", "4c", 0.25, 0.25, 0.25], ["V", "4e", 0, 0.25, 0.7169], ["O", "8h", 0, 0.0584, 0.2309], ["O", "8i", 0.2426, 0.25, 0.5895]]}}, "notes_on_the_results": {"notes": ["DFT reaches this structure both by itself and after a learned potential has taken the relaxation's first steps. No distortion of lower symmetry was looked for, except any that an order of spins or orbitals brings, so the crystal may be unstable against one.", "With a gap as narrow as this crystal's, r²SCAN+rVV10 can put the wrong valley lowest, as it does in Ge.", "Through its 6 O, Cu shares edges with 2 Cu, and corners with 8 V. Through its 6 O, V shares edges with 2 V, and corners with 8 Cu.", "Learned potentials relaxed some other structures of this formula and put them higher, and DFT didn't calculate them, so one may still be lower.", "No lower state came from starting with parallel or opposed spins.", "The band gap is indirect, from Γ to a point near k = (0.06, 0.54, 0). The least direct gap lies at Γ. Here k is in the reciprocal axes of the conventional cell.", "In r²SCAN+rVV10, a gap as narrow as this crystal's is often half the real one, or less."]}, "run_times": {"relaxation_and_ground_state": ["The learned potential PET-OMat, first guess at the structure, which DFT may not use (12 atoms): 11 s on 4 vCPUs (AMD EPYC).", "r²SCAN+rVV10 single point, 7 runs (12 atoms): from 8 s (96 k-points, light settings) to 18 s (96 k-points, spin-polarised, light settings) on 4 vCPUs (AMD EPYC), summing to 85 s.", "r²SCAN+rVV10 relaxation, 2 runs (12 atoms, 288 k-points): 7 s (2 steps) and 14 s (9 steps) on 16 vCPUs (AMD EPYC).", "r²SCAN+rVV10 relaxation, 2 runs (12 atoms, 4×4×4 k-mesh): 10 s (5 steps) and 13 s (7 steps) on 4 vCPUs (AMD EPYC).", "r²SCAN+rVV10 single point with band energies (12 atoms, 192 k-points, bands at 177 k-points): 6 s on 16 vCPUs (AMD EPYC).", "r²SCAN+rVV10 single point with band energies, 2 runs (12 atoms, 192 k-points): 8 s (bands at 14 k-points) and 10 s (bands at 10 k-points) on 4 vCPUs (AMD EPYC).", "Together these used 16 vCPU-minutes."]}}